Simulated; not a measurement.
{"formula": "Y2MgGeO6", "space_group": "R-3", "property": "lattice thermal conductivity", "of": {"temperature_K": 600}, "method": {"name": "the phonons' Boltzmann equation by relaxation times, with three-phonon and isotope scattering, and wave-like tunnelling between branches, on forces from r²SCAN", "program": "The DFT code and phono3py 4.13, with our own scripts for the force constants", "known_error": "In our tests near 300 K, some in PBEsol, crystals that were too anharmonic for this method or had imaginary modes came out at 0.3 to 4 times the measured value."}, "notes": ["The crystal is taken as perfectly ordered, and any mixing of its elements on one kind of site, as in a solid solution, would usually lower the conductivity, and greatly if their masses differ widely.", "Wavevectors q are in the reciprocal axes of the conventional cell.", "The remaining notes are on the crystal's structure and ground state.", "The gap in r²SCAN is typically 20 to 30% too narrow, by our tests."], "caution": "Some of these results are doubtful; see the notes after them.", "structure": {"cell": {"a": 5.422, "c": 12.884}, "sites": [["Y", "6c", 0, 0, 0.2582], ["Mg", "3a", 0, 0, 0], ["Ge", "3b", 0, 0, 0.5], ["O", "18f", 0.0208, 0.4204, 0.2502]], "relaxed_in": "r²SCAN", "starting_structure": "a calculated one from the Alexandria database"}, "values": {"conductivity_W_per_m_K": null}, "ground_state": {"method": "r²SCAN", "program": "dft", "energy_above_hull_meV_per_atom": 52, "magnetic_order": "none"}, "notes_on_the_results": {"notes": ["The conductivity isn't settled, since the fitted force constants give imaginary phonons, among them a long sound wave of 18i cm⁻¹ at q = (0, 2/9, 1/5) (in the Brillouin zone of R-3), with 69% of its kinetic energy on Y and 25% on O, so the crystal may be unstable at 0 K in this method, though the error from the fit or the k-points can be as large in a soft mode.", "With the imaginary modes simply left out, phono3py gives 1.8 W/(m K) at 600 K, as a mean over directions, with principal values from 1.4 to 2.6. That is by relaxation times and tunnelling, and without four-phonon scattering. It may be far off, and counts as no value. In our test in DFT, five real crystals with modes of up to 110i cm⁻¹ came out at 0.3 to 1.9 times their measured conductivities.", "A separate calculation of its harmonic spectrum, by frozen waves, found no imaginary mode at its own wavevectors.", "The remaining notes are on the crystal's structure and ground state.", "The crystal lies 52 meV per atom above another structure of this formula, one from our own calculations in space group P2_1/c."]}, "run_times": {"this_property": ["Drawing of randomly displaced supercells: 1 s on 4 vCPUs (AMD EPYC).", "r²SCAN single point, 144 runs: from 8 s (30 atoms, 9 k-points) to 36 s (50 atoms, 9 k-points) on 4 vCPUs (Intel Xeon), summing to 48 min.", "r²SCAN single point, 2 runs (50 atoms, 16 k-points): 5 to 8 s each on 16 vCPUs.", "r²SCAN DFPT permittivity and Born charges with their ground state (10 atoms, 98 k-points, further k-points of its own for the field's response): 9 s on 16 vCPUs (Intel Xeon).", "phono3py, harmonic phonons, after a fit of force constants to given forces (10 atoms, 1,215 q-points): 47 s on 16 vCPUs (Intel Xeon).", "phono3py, phonon Boltzmann transport by relaxation times with three-phonon scattering, after a fit of force constants to given forces (10 atoms, 1,215 q-points): 3.6 min on 16 vCPUs (Intel Xeon).", "Together these used 4.5 vCPU-hours."]}}